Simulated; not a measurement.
{"formula": "V2Si2O7", "space_group": "P-1", "property": "electronic permittivity and Born charges", "method": {"name": "HSE06 perturbation theory, with the ions held, on the structure from r²SCAN+U (U = 1 eV on V), in its magnetic order", "program": "dft", "known_error": "In our tests of HSE06 on 15 magnetic insulators, beside four in which it gave no value or didn't finish, the electronic permittivity was typically 6% from the measured one, and no crystal's mean error was much over 10%, except in two compounds of Eu, whose values were 20 and 51% too high."}, "notes": ["The indices and the reflectance, at normal incidence, hold well below the gap and above the vibrations, and the polarisability is by Clausius and Mossotti's relation. A single permittivity is a mean over directions, and the single index and the reflectance follow from the mean electronic permittivity. The principal indices are listed lowest first, and the birefringence is their spread.", "Tensors have x along a and y in the plane of a and b, and a Born tensor is that of the atom at its site's listed position, with a row for each direction of the field. An element's sites are numbered in the structure's order.", "The structure's stability wasn't tested in HSE06.", "The remaining notes are on the crystal's structure and ground state.", "In our tests on oxides, the gap in r²SCAN with a U missed measured ones by 0.5 eV on average, and was about as often too wide as too narrow.", "r²SCAN+U can choose the wrong magnetic order, or give one to a crystal that really has none."], "caution": "The crystal's structure or ground state is in some doubt; see the notes after the results.", "structure": {"cell": {"a": 4.639, "b": 5.112, "c": 5.32, "alpha": 105.67, "beta": 96.41, "gamma": 97.98}, "sites": [["V", "2i", 0.4905, 0.3236, 0.6914], ["Si", "2i", 0.095, 0.7724, 0.7707], ["O", "1a", 0, 0, 0], ["O", "2i", 0.2252, 0.4027, 0.3922], ["O", "2i", 0.2888, 0.9319, 0.6031], ["O", "2i", 0.2901, 0.5921, 0.9131]], "relaxed_in": "r²SCAN+U (U = 1 eV on V)", "starting_structure": "a calculated one from the Alexandria database"}, "values": {"electronic_permittivity": 3.54, "refractive_index": 1.88, "principal_refractive_indices": [1.816, 1.884, 1.941], "birefringence": 0.125, "reflectance_below_the_gap": 0.094, "electronic_polarisability_Å3_per_formula_unit": 13.0, "electronic_permittivity_tensor": [[3.4, 0, -0.15], [0, 3.65, 0.13], [-0.15, 0.13, 3.57]], "born_charges_e": [{"site": "V", "mean": 3.48, "tensor": [[2.94, 0.13, -0.34], [0.03, 3.81, 0.26], [-0.25, 0.21, 3.7]]}, {"site": "Si", "mean": 3.76, "tensor": [[4.14, -0.15, -0.06], [0.07, 3.67, 0.07], [-0.17, 0.27, 3.46]]}, {"site": "O1", "mean": -2.03, "tensor": [[-1.86, 0.45, 0.69], [0.48, -1.84, -0.84], [0.81, -0.83, -2.38]]}, {"site": "O2", "mean": -2.14, "tensor": [[-2.45, -0.56, -0.42], [-0.62, -2.03, 0.11], [-0.48, 0.09, -1.96]]}, {"site": "O3", "mean": -2.07, "tensor": [[-1.74, -0.42, 0.49], [-0.47, -2.76, -0.12], [0.5, -0.14, -1.7]]}, {"site": "O4", "mean": -2.02, "tensor": [[-1.97, 0.77, -0.02], [0.75, -1.78, 0.09], [-0.01, -0.02, -2.3]]}]}, "ground_state": {"method": "r²SCAN+U", "program": "dft", "energy_above_hull_meV_per_atom": 44, "magnetic_order": "antiferromagnetic"}, "notes_on_the_results": {"notes": ["The remaining notes are on the crystal's structure and ground state.", "Learned potentials relaxed some other structures of this formula and put them higher, and DFT didn't calculate them, so one may still be lower."]}, "run_times": {"this_property": ["HSE06 single point (22 atoms, 24 k-points, spin-polarised): 5.5 min on 16 vCPUs (AMD EPYC).", "HSE06 DFPT permittivity and Born charges with their ground state (22 atoms, 24 k-points, spin-polarised): 26 min on 32 vCPUs (AMD EPYC).", "Together these used 16 vCPU-hours."]}}